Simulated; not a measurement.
{"formula": "Ca2Pt4AlSi3", "space_group": "P-4m2", "property": "Bader charges", "method": {"name": "r²SCAN, with Bader's analysis of the density", "program": "our DFT code", "known_error": "In our tests on over 100 crystals, our DFT code's and VASP's mean charges of an element differed by 0.01 e in the median, and by about 0.3 e at most, in perchlorates, where our DFT code's match a calculation with all the electrons."}, "notes": ["Sites are numbered by element in the order of the structure's list, and are given only where an element's atoms differ by 0.05 e or more.", "A Bader charge is not an oxidation state: in a salt it's usually smaller, and in an alloy it also counts how the atoms share the space.", "Our own script averages the atoms' charges, and gives any maximum of the density on a bond between two like atoms of a non-metal or metalloid to those atoms.", "Electrons between the atoms, as in an electride, count as an atom's unless the density has a maximum there.", "The values leave out spin–orbit coupling."], "values": {"mean_charges_e": {"Ca": 1.43, "Pt": -1.83, "Al": 1.98, "Si": 0.82}, "charges_of_unlike_sites_e": {"Pt1": -1.23, "Pt2": -1.24, "Pt3": -2.42, "Si1": 0.6, "Si2": 0.93}, "mean_basin_volumes_Å3": {"Ca": 12.8, "Pt": 26.1, "Al": 6.5, "Si": 13.1}}, "structure": {"cell": {"a": 4.154, "c": 10.185}, "sites": [["Ca", "2g", 0, 0.5, 0.2496], ["Pt", "1a", 0, 0, 0], ["Pt", "1b", 0.5, 0.5, 0], ["Pt", "2g", 0, 0.5, 0.6354], ["Al", "1c", 0.5, 0.5, 0.5], ["Si", "1d", 0, 0, 0.5], ["Si", "2g", 0, 0.5, 0.8695]], "relaxed_in": "r²SCAN", "starting_structure": "a calculated one from the Alexandria database"}, "ground_state": {"method": "r²SCAN", "program": "our DFT code", "energy_above_hull_meV_per_atom": 0, "magnetic_order": "none"}, "run_times": {"this_property": ["Our DFT code, r²SCAN single point with Bader charges (10 atoms, 486 k-points): 48 s on 4 vCPUs (AMD EPYC)."]}}